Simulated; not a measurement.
{"material": "amorphous SiO₂/largely crystalline HfO₂ with an oxide layer of 50% Ge and 50% Lu", "family": "dipole layers between amorphous silica and largely crystalline hafnia", "design": {"dopant": "Ge", "codopant": "Lu", "share": 50}, "added_cations_1e14_per_cm2": {"Ge": 3.63, "Lu": 3.63}, "method": "Learned potentials made this structure. NEP89 quenched the two films, and PET-MAD relaxed them, and then, with every mass set to 25 u, melted the middle of the stack at 5000 K, held it at 3200 K for 4.5 ps, cooled it to 1400 K in 9 ps and then to 100 K, and relaxed it. r²SCAN at 500 eV (PAW, Γ point, dipole correction) then relaxed it for up to 12 steps, towards 0.12 eV/Å. Atoms tagged 0 stayed where the potentials put them, and those tagged 2 moved as one body. The undoped stacks' and crystalline oxides' values were calculated beforehand in the DFT code, with the same PAW files. A threshold shift is the vacuum step of a blank, which is the same stack with a layer of HfO₂, less this stack's.", "check_against_measurements": "This method missed its check: for six elements, differences between mean shifts were 0.32 V off, where 0.25 was allowed and predicting no change gives 0.44. That supports a large change's direction, and not its size. The other quantities are unchecked. No measured shift was compared for Ge. No measured shift was compared for Lu.", "limits": "There is no silicon channel, gate metal or fixed charge, and the layer was put at the interface by hand. The potentials have no explicit long-range electrostatics. PET-MAD's energies favour large dipoles more than r²SCAN's do, so it probably exaggerates differences between layers. The slab's free faces can set its gap. The melt's height is fixed by an assumed volume for each oxide, which the added thickness mostly repeats.", "note": "This is one small glass. Its step scatters from glass to glass by 0.6 to 1.2 V, depending on the layer, so only the mean of many is a prediction. A state's shares are as the DFT code divides it among the atoms, and another division would give other shares.", "zero_of_the_shifts": "The blank only adds HfO₂ to HfO₂, which should shift nothing, yet its vacuum step lies 0.26 ± 0.05 V from that of the stack with no layer, for an unknown cause. So the zero of these shifts is unsure by about that much, and those from the blank were mostly more negative than the measured ones. This layer's mean shift is negative from the blank and positive from the stack with no layer, so the calculation doesn't show which way it moves a threshold.", "threshold_shift_of_all_cells_V": {"mean": -0.124, "standard_error": 0.075, "cells": 124, "mean_from_the_stack_with_no_layer": 0.142}, "r2SCAN": {"vacuum_step_hafnia_less_silica_eV": -2.68, "slab_gap_eV": 3.294, "highest_filled_state_shares": {"O": 0.9, "Si": 0.03, "Hf": 0.0, "Ge": 0.0, "Lu": 0.06}, "lowest_empty_state_shares": {"O": 0.41, "Si": 0.0, "Hf": 0.58, "Ge": 0.01, "Lu": 0.0}, "threshold_shift_V": 0.677, "largest_force_left_eV_per_angstrom": 0.109, "dopants": {"Ge": {"effective_coordination_number": 4.35, "oxygen_bond_angstrom": 1.802, "share_of_its_oxygens_on_Si": 0.38, "share_of_its_oxygens_on_Hf": 0.44}, "Lu": {"effective_coordination_number": 4.8, "oxygen_bond_angstrom": 2.201, "share_of_its_oxygens_on_Si": 0.47, "share_of_its_oxygens_on_Hf": 0.47}}, "Si_O_Si_bridges": 42, "oxygens_on_one_Si": 12, "O_O_bonds": 0}, "structure_from_the_learned_potentials": {"cell_angstrom": [10.5, 10.5, 30.0], "elements": "O O Si O Si Si Si O O O O Si O O O O O O O Si O Si O Si O Si Si O O Si O Si O O O O O Si O O Si O Si Si O O Si O O O O Si Si O O O Si O Si O O O O O O O O Si O Si Si O Hf O O Hf O Hf O O Hf O Hf O O O O O Hf Hf O O Hf O O O O Hf O O Hf O O O O O O O Hf Hf O O O O Hf O Hf O Hf Hf O O Hf Hf Hf O O Hf O O Hf O Hf O O O O Hf O Hf O O O O O Ge O Ge O O O Lu O O Lu O O Lu O O O Lu Ge Ge O O", "tags": "0111000110110110100101010110110110111100010001011111101100011000100111012211111112222121122112112121121111221221212222211222112122222111221121211111111111111111111111", "positions_angstrom": [[1.367, 3.552, 9.354], [9.345, 5.502, 12.135], [6.765, 5.063, 9.83], [4.608, 4.492, 12.176], [2.68, 0.043, 7.559], [1.785, 3.06, 7.858], [7.221, 2.867, 6.243], [4.536, 9.81, 13.32], [8.897, 8.968, 11.205], [1.906, 1.447, 7.791], [6.501, 10.034, 11.722], [3.886, 8.44, 12.672], [5.672, 4.278, 8.946], [9.297, 0.837, 13.645], [4.764, 7.087, 12.931], [3.459, 10.0, 8.905], [4.211, 2.989, 14.237], [0.466, 3.497, 6.933], [2.461, 7.602, 8.885], [0.804, 1.04, 15.804], [6.526, 1.433, 5.842], [7.822, 5.404, 15.889], [8.234, 2.994, 7.595], [7.826, 10.119, 10.804], [9.153, 5.465, 6.865], [5.517, 5.836, 12.216], [9.276, 1.84, 12.332], [6.089, 9.77, 7.076], [8.524, 1.061, 11.095], [5.722, 0.366, 12.872], [8.081, 5.749, 9.184], [0.013, 8.855, 11.148], [0.156, 2.44, 11.646], [5.876, 3.805, 6.456], [1.634, 0.116, 14.645], [0.5, 7.377, 11.544], [5.913, 6.178, 10.676], [1.371, 3.363, 11.015], [10.291, 7.312, 8.178], [7.688, 7.738, 7.653], [4.943, 3.433, 7.766], [1.755, 0.716, 17.157], [8.811, 6.591, 7.986], [9.366, 3.856, 6.713], [3.839, 0.305, 6.411], [3.706, 8.515, 11.06], [5.399, 0.698, 6.808], [2.729, 2.78, 11.755], [1.005, 5.83, 13.747], [6.919, 5.468, 12.949], [2.495, 8.43, 13.528], [0.4, 5.932, 12.286], [8.082, 4.541, 12.283], [5.242, 8.067, 8.866], [7.431, 4.035, 10.874], [9.918, 0.249, 16.115], [3.756, 8.474, 9.437], [8.5, 3.417, 5.323], [6.584, 8.789, 8.243], [5.062, 1.712, 12.22], [1.252, 4.914, 11.37], [1.533, 9.385, 7.262], [3.312, 3.668, 7.556], [7.314, 9.8, 9.292], [6.616, 0.654, 14.164], [0.505, 9.265, 9.655], [5.182, 1.82, 7.998], [1.114, 9.318, 13.698], [8.472, 3.12, 12.944], [4.124, 3.001, 12.59], [1.046, 8.33, 8.441], [0.719, 9.862, 12.216], [8.344, 9.641, 23.142], [4.846, 0.576, 24.67], [4.852, 10.327, 17.477], [8.373, 0.268, 19.366], [4.933, 6.25, 17.439], [8.33, 5.464, 19.324], [3.08, 9.748, 19.23], [6.86, 6.96, 18.896], [10.121, 2.79, 20.515], [10.092, 5.509, 22.861], [1.34, 4.39, 23.146], [3.094, 0.253, 22.858], [3.093, 5.5, 22.852], [10.022, 1.395, 19.004], [10.094, 0.258, 22.85], [9.963, 6.708, 18.892], [3.068, 6.805, 16.714], [6.594, 6.976, 24.243], [1.342, 0.575, 24.671], [1.813, 8.446, 16.647], [1.168, 0.1, 19.027], [1.34, 3.017, 24.62], [1.21, 9.391, 20.897], [10.079, 4.194, 19.103], [4.839, 3.018, 24.624], [1.226, 5.488, 19.15], [3.092, 2.974, 22.664], [2.923, 6.892, 18.851], [6.588, 2.826, 20.536], [8.341, 5.828, 24.677], [1.608, 1.61, 20.292], [1.292, 6.862, 20.728], [9.126, 5.001, 15.1], [7.794, 9.574, 16.039], [10.093, 8.232, 22.664], [6.593, 8.23, 22.66], [2.996, 8.11, 20.52], [10.094, 6.979, 24.249], [4.844, 5.827, 24.666], [6.337, 4.986, 15.312], [10.094, 2.982, 22.663], [1.338, 4.074, 20.993], [3.094, 6.973, 24.239], [3.094, 8.226, 22.655], [10.095, 1.725, 24.244], [6.595, 0.257, 22.853], [6.594, 1.723, 24.248], [3.105, 2.932, 20.566], [6.587, 9.625, 19.1], [8.345, 0.575, 24.67], [1.343, 9.64, 23.142], [3.094, 1.723, 24.248], [10.052, 7.99, 20.512], [4.813, 6.941, 20.663], [8.343, 8.27, 24.616], [4.796, 5.537, 19.227], [4.843, 8.268, 24.614], [8.346, 3.017, 24.618], [4.843, 4.385, 23.145], [6.594, 5.505, 22.854], [8.344, 4.392, 23.148], [8.379, 9.394, 20.955], [4.874, 9.446, 20.916], [8.356, 4.087, 20.962], [1.346, 8.269, 24.615], [4.845, 9.639, 23.142], [4.776, 1.581, 20.019], [6.638, 8.068, 20.555], [1.346, 5.828, 24.672], [8.347, 6.828, 20.898], [6.588, 2.978, 22.667], [7.164, 1.906, 18.642], [3.103, 4.298, 19.099], [4.788, 4.136, 15.47], [3.364, 5.117, 15.574], [7.008, 2.865, 17.152], [6.476, 4.388, 19.308], [1.306, 5.642, 17.141], [8.278, 1.568, 20.869], [9.791, 8.496, 16.348], [0.804, 2.559, 15.436], [7.967, 2.091, 15.96], [0.655, 4.622, 15.353], [10.435, 8.533, 14.418], [4.411, 8.141, 15.872], [6.242, 8.226, 16.969], [9.952, 9.367, 18.837], [4.833, 3.991, 21.078], [5.283, 3.11, 16.861], [3.294, 9.879, 16.027], [4.814, 10.434, 19.242], [8.19, 0.565, 15.079], [7.88, 4.462, 17.312], [7.945, 6.971, 16.344]]}, "structure_after_r2SCAN": {"cell_angstrom": [10.5, 10.5, 30.0], "elements": "O O Si O Si Si Si O O O O Si O O O O O O O Si O Si O Si O Si Si O O Si O Si O O O O O Si O O Si O Si Si O O Si O O O O Si Si O O O Si O Si O O O O O O O O Si O Si Si O Hf O O Hf O Hf O O Hf O Hf O O O O O Hf Hf O O Hf O O O O Hf O O Hf O O O O O O O Hf Hf O O O O Hf O Hf O Hf Hf O O Hf Hf Hf O O Hf O O Hf O Hf O O O O Hf O Hf O O O O O Ge O Ge O O O Lu O O Lu O O Lu O O O Lu Ge Ge O O", "tags": "0111000110110110100101010110110110111100010001011111101100011000100111012211111112222121122112112121121111221221212222211222112122222111221121211111111111111111111111", "positions_angstrom": [[1.367, 3.552, 9.354], [9.426, 5.388, 11.982], [6.763, 5.062, 9.822], [4.692, 4.449, 12.261], [2.68, 0.043, 7.559], [1.785, 3.06, 7.858], [7.221, 2.867, 6.243], [4.514, 9.796, 13.294], [8.887, 8.89, 11.177], [1.906, 1.447, 7.791], [6.549, 9.984, 11.752], [3.878, 8.412, 12.662], [5.672, 4.278, 8.946], [9.272, 0.805, 13.61], [4.766, 7.066, 12.928], [3.459, 10.0, 8.905], [4.056, 2.88, 14.176], [0.466, 3.497, 6.933], [2.461, 7.602, 8.885], [0.734, 1.042, 15.68], [6.526, 1.433, 5.842], [7.643, 5.367, 15.685], [8.234, 2.994, 7.595], [7.846, 10.078, 10.797], [9.153, 5.465, 6.865], [5.558, 5.825, 12.223], [9.297, 1.81, 12.298], [6.089, 9.77, 7.076], [8.581, 1.007, 11.058], [5.738, 0.322, 12.863], [8.081, 5.749, 9.184], [-0.001, 8.805, 11.114], [0.198, 2.424, 11.657], [5.876, 3.805, 6.456], [1.564, 0.12, 14.541], [0.53, 7.329, 11.453], [5.89, 6.16, 10.67], [1.418, 3.327, 10.999], [10.291, 7.312, 8.178], [7.688, 7.738, 7.653], [4.943, 3.433, 7.766], [1.688, 0.774, 17.031], [8.811, 6.591, 7.986], [9.366, 3.856, 6.713], [3.839, 0.305, 6.411], [3.7, 8.504, 11.058], [5.399, 0.698, 6.808], [2.809, 2.713, 11.636], [0.923, 5.915, 13.728], [7.019, 5.538, 12.893], [2.474, 8.415, 13.514], [0.439, 5.902, 12.219], [8.119, 4.516, 12.238], [5.242, 8.067, 8.866], [7.406, 4.017, 10.86], [9.877, 0.226, 16.043], [3.756, 8.474, 9.437], [8.5, 3.417, 5.323], [6.584, 8.789, 8.243], [5.139, 1.686, 12.203], [1.4, 4.864, 11.445], [1.533, 9.385, 7.262], [3.312, 3.668, 7.556], [7.314, 9.8, 9.292], [6.583, 0.58, 14.195], [0.505, 9.265, 9.655], [5.182, 1.82, 7.998], [1.07, 9.283, 13.646], [8.466, 3.08, 12.892], [4.151, 2.943, 12.536], [1.046, 8.33, 8.441], [0.69, 9.822, 12.172], [8.145, 9.634, 22.948], [4.647, 0.569, 24.475], [4.706, 10.414, 17.329], [8.189, 0.266, 19.161], [4.771, 6.178, 17.275], [8.145, 5.466, 19.129], [2.913, 9.749, 19.071], [6.713, 6.993, 18.697], [9.931, 2.785, 20.317], [9.892, 5.502, 22.667], [1.14, 4.383, 22.952], [2.895, 0.246, 22.664], [2.893, 5.493, 22.657], [9.841, 1.388, 18.824], [9.895, 0.251, 22.656], [9.772, 6.725, 18.685], [2.933, 6.801, 16.537], [6.394, 6.969, 24.049], [1.142, 0.568, 24.477], [1.698, 8.483, 16.569], [0.991, 0.101, 18.823], [1.14, 3.01, 24.426], [1.022, 9.393, 20.712], [9.899, 4.194, 18.913], [4.639, 3.011, 24.43], [1.038, 5.495, 18.963], [2.892, 2.967, 22.47], [2.77, 6.874, 18.683], [6.403, 2.828, 20.345], [8.141, 5.822, 24.483], [1.42, 1.613, 20.098], [1.102, 6.866, 20.534], [8.96, 4.948, 14.926], [7.76, 9.583, 16.096], [9.893, 8.225, 22.47], [6.393, 8.223, 22.466], [2.818, 8.107, 20.33], [9.894, 6.972, 24.054], [4.644, 5.82, 24.472], [6.163, 4.901, 15.116], [9.895, 2.975, 22.469], [1.143, 4.076, 20.813], [2.894, 6.966, 24.045], [2.894, 8.219, 22.461], [9.895, 1.718, 24.05], [6.395, 0.25, 22.658], [6.394, 1.716, 24.054], [2.905, 2.922, 20.375], [6.394, 9.625, 18.947], [8.145, 0.568, 24.476], [1.144, 9.633, 22.948], [2.894, 1.716, 24.054], [9.865, 7.995, 20.32], [4.643, 6.952, 20.474], [8.143, 8.263, 24.422], [4.581, 5.507, 19.064], [4.643, 8.261, 24.419], [8.146, 3.01, 24.424], [4.643, 4.378, 22.951], [6.394, 5.498, 22.66], [8.144, 4.385, 22.954], [8.201, 9.394, 20.764], [4.688, 9.452, 20.75], [8.177, 4.083, 20.77], [1.146, 8.262, 24.42], [4.645, 9.632, 22.948], [4.586, 1.588, 19.866], [6.46, 8.063, 20.368], [1.146, 5.821, 24.478], [8.165, 6.819, 20.719], [6.389, 2.971, 22.473], [6.976, 1.911, 18.485], [2.89, 4.279, 18.905], [4.607, 4.087, 15.352], [3.191, 5.081, 15.439], [6.856, 2.855, 16.982], [6.297, 4.412, 19.154], [1.115, 5.695, 16.977], [8.088, 1.554, 20.683], [9.739, 8.429, 16.304], [0.701, 2.549, 15.278], [7.93, 2.08, 15.902], [0.501, 4.608, 15.232], [10.382, 8.515, 14.364], [4.302, 8.136, 15.782], [6.16, 8.214, 16.83], [9.789, 9.357, 18.656], [4.624, 4.004, 20.885], [5.126, 3.08, 16.744], [3.222, 9.9, 15.881], [4.635, 10.448, 19.083], [8.177, 0.536, 15.053], [7.691, 4.468, 17.142], [7.771, 6.929, 16.135]]}, "run_times": ["melt and quench of 2 cells with the learned potential PET-MAD, 64 runs (166 atoms): 2,081 to 5,269 s each on 4 vCPUs (AMD EPYC, Intel Xeon).", "r²SCAN relaxation, 128 runs (166 atoms): 111 to 739 s each on 16 vCPUs (AMD EPYC, Intel Xeon).", "HSE06 single point, 4 runs (166 atoms): 415 to 2,049 s each on 16 vCPUs (AMD EPYC, Intel Xeon)."]}